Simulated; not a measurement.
{"series": "Exchange of hydroxide, oxide or water for C₂H₂O₄, to give Si(IV) with n × oxalate, at a net charge of 0", "what_changes": "the number of ligands, n", "about": "These values are gathered from the members' own records, and the series may have further members that aren't given here. A pair of members is compared in the methods that have both. The methods disagree on it if two put it in opposite orders, each by more than any stated margin, and it's otherwise too close to tell if one is within that margin. Signs are counted likewise. A percentage is null where the mean size is within the margin. Agreement between methods doesn't show that they're right.", "quantities": [{"quantity": "log₁₀ K of exchange, with 12 outer waters", "methods_and_checks": ["Single points in def2-TZVPD and SMD water, with any CCSD(T) in a local approximation (DLPNO) and near its basis limit, on B3LYP-D4's structures and vibrations of the lowest forms that a learned potential proposed, at 25 °C. Any CCSD(T) has ωB97M-V's outer waters. All methods share their arrangements, which scatter by about 6 kJ/mol a solute, so small differences between members may be chance. We found too few measured constants of this sort to check it. As a rough guide, this is the check of our binding constants. Against 553 binding constants that were measured, or follow from measured constants, ωB97M-V's values with 12 outer waters were 2.5 powers of ten off on average (50% of their mean size), with a mean error of +1.8."], "members": [{"member": "n = 1", "note": "[Si(OH)₄] + C₂H₂O₄ ⇌ [Si(C₂HO₄)(OH)₃(H₂O)].", "ωB97M-V": -6.1, "PBE0-D3(BJ)": -8.1, "r²SCAN-D4": -7.2, "CCSD(T)": -6.7}, {"member": "n = 2", "note": "[Si(C₂HO₄)(OH)₃(H₂O)] + C₂H₂O₄ ⇌ [Si(C₂O₄)₂(H₂O)₂] + 2 H₂O.", "ωB97M-V": 8.0, "PBE0-D3(BJ)": 9.6, "r²SCAN-D4": 7.9, "CCSD(T)": 8.8}], "agreement": {"margin": 0.5, "all methods": {"on_each_member's_sign": {"agree": 2, "disagree": 0}, "on_each_pair's_order": {"agree": 1, "disagree": 0}}, "PBE0-D3(BJ) against ωB97M-V": {"on_each_member's_sign": {"agree": 2, "disagree": 0}, "on_each_pair's_order": {"agree": 1, "disagree": 0}, "mean_difference": -0.2, "mean_absolute_difference_as_percent_of_the_mean_size": 25.5, "mean_absolute_difference_in_changes_between_members_as_percent_of_their_mean_size": 25.5}, "r²SCAN-D4 against ωB97M-V": {"on_each_member's_sign": {"agree": 2, "disagree": 0}, "on_each_pair's_order": {"agree": 1, "disagree": 0}, "mean_difference": -0.6, "mean_absolute_difference_as_percent_of_the_mean_size": 8.5, "mean_absolute_difference_in_changes_between_members_as_percent_of_their_mean_size": 7.1}, "CCSD(T) against ωB97M-V": {"on_each_member's_sign": {"agree": 2, "disagree": 0}, "on_each_pair's_order": {"agree": 1, "disagree": 0}, "mean_difference": 0.1, "mean_absolute_difference_as_percent_of_the_mean_size": 9.9, "mean_absolute_difference_in_changes_between_members_as_percent_of_their_mean_size": 9.9}}}, {"quantity": "log₁₀ K of exchange, with no outer waters", "methods_and_checks": ["Single points in def2-TZVPD and SMD water, with any CCSD(T) in a local approximation (DLPNO) and near its basis limit, on B3LYP-D4's structures and vibrations of the lowest forms that a learned potential proposed, at 25 °C. Each species' form was chosen by ωB97M-V, allowing for outer waters, and so needn't be its lowest without them, or in another method. We found too few measured constants of this sort to check it. As a rough guide, this is the check of our binding constants. Against 553 binding constants that were measured, or follow from measured constants, ωB97M-V's values with no outer waters were 9.3 powers of ten off on average (185% of their mean size), with a mean error of +9.3."]}, {"quantity": "the product's shortest bond from the centre to that ligand, in Å", "methods_and_checks": ["B3LYP-D4 in C-PCM water, with no outer waters. Each species' form was chosen by ωB97M-V, allowing for outer waters, and so needn't be its lowest without them, or in another method."], "members": [{"member": "n = 1", "note": "In [Si(C₂HO₄)(OH)₃(H₂O)].", "B3LYP-D4": 1.807}, {"member": "n = 2", "note": "In [Si(C₂O₄)₂(H₂O)₂].", "B3LYP-D4": 1.737}]}]}